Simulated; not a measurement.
{"formula": "Ti5Te4", "space_group": "I4/m", "property": "Bader charges", "method": {"name": "r²SCAN, with Bader's analysis of the density", "program": "our DFT code", "known_error": "In our tests on over 100 crystals, our DFT code's and VASP's mean charges of an element differed by 0.01 e in the median, and by about 0.3 e at most, in perchlorates, where our DFT code's match a calculation with all the electrons."}, "notes": ["Sites are numbered by element in the order of the structure's list, and are given only where an element's atoms differ by 0.05 e or more.", "A range is over the atoms of one site, which the magnetic order or its distortion makes unlike.", "A Bader charge is not an oxidation state: in a salt it's usually smaller, and in an alloy it also counts how the atoms share the space.", "Our own script averages the atoms' charges, and gives any maximum of the density on a bond between two like atoms of a non-metal or metalloid to those atoms.", "Electrons between the atoms, as in an electride, count as an atom's unless the density has a maximum there.", "The values leave out spin–orbit coupling."], "caution": "The crystal's structure or ground state is in some doubt; see the notes after the results.", "structure": {"cell": {"a": 10.304, "c": 3.928}, "sites": [["Ti", "2a", 0, 0, 0], ["Ti", "8h", 0.3184, 0.3927, 0], ["Te", "8h", 0.0684, 0.2723, 0]], "relaxed_in": "r²SCAN", "starting_structure": "a measured one from the Crystallography Open Database"}, "values": {"mean_charges_e": {"Ti": 0.98, "Te": -1.22}, "charges_of_unlike_sites_e": {"Ti1": 0.79, "Ti2": {"from": 0.99, "to": 1.06}}, "mean_basin_volumes_Å3": {"Ti": 13.2, "Te": 35.6}}, "ground_state": {"method": "r²SCAN", "program": "our DFT code", "energy_above_hull_meV_per_atom": 0, "magnetic_order": "antiferromagnetic"}, "notes_on_the_results": {"notes": ["The remaining notes are on the crystal's structure and ground state.", "Its volume ends 7% larger than in the measured structure from which it began, which is beyond the usual error.", "Only some starts reach its moments, and DFT often gives such a metal moments that the real one lacks, so this one's may not be real.", "In its magnetic order, a distortion strains the crystal by up to 1.6% and shifts atoms by up to 0.07 Å, which is averaged out in the structure that is given."]}, "run_times": {"this_property": ["Our DFT code, r²SCAN single point with Bader charges (18 atoms, 324 k-points, spin-polarised): 4.2 min on 16 vCPUs (Intel Xeon)."]}}